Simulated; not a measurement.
{"formula": "Ba2OS", "space_group": "R-3m", "property": "band gap", "method": {"name": "HSE06, without phonons or spin–orbit coupling, but for the values that name the coupling", "program": "dft", "known_error": "In our tests on 150 semiconductors to which it gave 1 to 4 eV, HSE06 missed the measured gap by 0.3 eV on average, and was up to about 1 eV too narrow in ionic ones."}, "notes": ["Coordinates of k are in the reciprocal axes of the conventional cell."], "values": {"band_gap_eV": 3.04, "gap_type": "indirect", "valence_top_at": "Γ", "conduction_bottom_at": "zone-boundary point k = (0, 0.5, 1)", "least_direct_gap_eV": 3.18, "least_direct_gap_at": "zone-boundary point k = (0, 0.5, 1)", "band_gap_with_spin_orbit_eV": 3.0}, "structure": {"cell": {"a": 4.184, "c": 20.736}, "sites": [["Ba", "6c", 0, 0, 0.2614], ["O", "3a", 0, 0, 0], ["S", "3b", 0, 0, 0.5]], "relaxed_in": "r²SCAN+rVV10", "starting_structure": "a calculated one from the Open Quantum Materials Database"}, "ground_state": {"method": "r²SCAN+rVV10", "program": "dft", "energy_above_hull_meV_per_atom": 85, "band_gap_eV": 2.35, "magnetic_order": "none"}, "notes_on_the_results": {"notes": ["The gap with spin–orbit coupling is HSE06's, less the 0.04 eV that the coupling takes from the gap in r²SCAN on this structure."]}, "run_times": {"this_property": ["HSE06 single point with band energies (4 atoms, 108 k-points, bands at 2 k-points): 9 s on 16 vCPUs (Intel Xeon).", "r²SCAN single point, 2 runs (4 atoms): 5 s (108 k-points) and 7 s (392 k-points) on 4 vCPUs (Intel Xeon).", "r²SCAN single point with band energies, 2 runs (4 atoms, 108 k-points): 7 s (bands at 68 k-points) and 7 s (bands at 8 k-points) on 4 vCPUs (Intel Xeon).", "r²SCAN+SOC single point with band energies (4 atoms, 108 k-points, with a search for the band edges over many further k-points): 5 s on 16 vCPUs (Intel Xeon).", "Together these used 5.5 vCPU-minutes.", "Of these, the runs added for a study of the band edges with spin–orbit coupling (methods run: r²SCAN, r²SCAN+SOC) used 3.1 vCPU-minutes.", "A calculation may also rest on runs that weren't added for it."]}}